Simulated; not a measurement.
{"formula": "Li2FePuO6", "space_group": "R3", "property": "Bader charges", "method": {"name": "r²SCAN+U (U = 2.5 eV on Fe and 1 eV on Pu), with Bader's analysis of the density", "program": "our DFT code", "known_error": "In our tests on over 100 crystals, our DFT code's and VASP's mean charges of an element differed by 0.01 e in the median, and by about 0.3 e at most, in perchlorates, where our DFT code's match a calculation with all the electrons."}, "notes": ["A Bader charge is not an oxidation state: in a salt it's usually smaller, and in an alloy it also counts how the atoms share the space.", "Our own script averages the atoms' charges, and gives any maximum of the density on a bond between two like atoms of a non-metal or metalloid to those atoms.", "The values leave out spin–orbit coupling.", "The remaining notes are on the crystal's structure and ground state.", "In our tests on oxides, the gap in r²SCAN with a U missed measured ones by 0.5 eV on average, and was about as often too wide as too narrow.", "r²SCAN+U can choose the wrong magnetic order, or give one to a crystal that really has none."], "caution": "The crystal's structure or ground state is in some doubt; see the notes after the results.", "structure": {"cell": {"a": 5.17, "c": 13.836}, "sites": [["Li", "3a", 0, 0, 0], ["Li", "3a", 0, 0, 0.4911], ["Fe", "3a", 0, 0, 0.21], ["Pu", "3a", 0, 0, 0.7072], ["O", "9b", 0.0408, 0.343, 0.2858], ["O", "9b", 0.0443, 0.6987, 0.7855]], "relaxed_in": "r²SCAN+U (U = 2.5 eV on Fe and 1 eV on Pu)", "starting_structure": "a calculated one from the Alexandria database"}, "values": {"mean_charges_e": {"Li": 0.91, "Fe": 1.98, "Pu": 2.76, "O": -1.09}, "mean_basin_volumes_Å3": {"Li": 3.1, "Fe": 7.5, "Pu": 13.0, "O": 13.4}}, "ground_state": {"method": "r²SCAN+U", "program": "our DFT code", "energy_above_hull_meV_per_atom": 79, "magnetic_order": "ferromagnetic"}, "notes_on_the_results": {"notes": ["The remaining notes are on the crystal's structure and ground state.", "The ground state's moments on plutonium are the spins alone, without the orbital moments that spin–orbit coupling brings. The real moments on plutonium, and their order, may be quite different, or they may vanish."]}, "run_times": {"this_property": ["Our DFT code, r²SCAN+U single point with Bader charges (10 atoms, 8×8×8 k-mesh, spin-polarised): 31 s on 16 vCPUs (Intel Xeon)."]}}